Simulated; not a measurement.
{"material": "CaAg2", "structure_type": "space group Imma", "space_group": "Imma (74)", "method": "Plane-wave PAW DFT, on a perfect, fully ordered crystal. r²SCAN, PBEsol and RPBE each relaxed it at 0 K within its space group, and searched its primitive cell for a lower electronic or magnetic state. Each keeps its own lattice. The main method is r²SCAN, whose lattice and moments any further method takes, with no such search. Spin–orbit coupling is left out unless it's named. The linearised Boltzmann equation was solved with harmonic phonons and their couplings from density-functional perturbation theory. It leaves out thermal expansion, anharmonicity, defects, and scattering by other electrons or by spins. A mean resistivity is that of the mean conductivity. A mean free path is the Fermi surface's ρλ over the resistivity, unless it's weighted by the current.", "lab_check": "This method missed its lab check. At room temperature the main method differed from the measured phonon-limited resistivities of 10 compounds by a factor of 1.6 on average (7 too low). Studies of one compound can differ by 70%. It differed from 16 less certain values, most of which include defects' resistance, by a factor of 1.9 on average (15 too low).", "conventional_cell_by_method": {"r²SCAN": {"a_A": 4.6842, "b_A": 7.2699, "c_A": 8.1183}, "PBEsol": {"a_A": 4.6464, "b_A": 7.1549, "c_A": 8.0455}, "RPBE": {"a_A": 4.8135, "b_A": 7.4494, "c_A": 8.3482}}, "primitive_cell_in_r²SCAN": {"vectors_A": [[-2.3421, 3.6349, 4.0591], [2.3421, -3.6349, 4.0591], [2.3421, 3.6349, -4.0591]], "fractional_sites": [["Ca", 0.2964, 0.0464, 0.25], ["Ca", 0.7036, 0.9536, 0.75], ["Ag", 0.714, 0.6624, 0.0516], ["Ag", 0.1108, 0.6624, 0.4484], ["Ag", 0.8892, 0.3376, 0.5516], ["Ag", 0.286, 0.3376, 0.9484]]}, "by_method": {"r²SCAN": {"resistivity_uohm_cm": {"295 K": {"along a": 5.65, "along b": 10.4, "along c": 7.89, "mean": 7.51}, "373 K": {"along a": 7.22, "along b": 13.3, "along c": 10.1, "mean": 9.61}, "673 K": {"along a": 13.3, "along b": 24.5, "along c": 18.9, "mean": 17.8}}, "at_295_K": {"mean_free_path_nm": {"along a": 21.4, "along b": 18.5, "along c": 20.1}, "current_weighted_mean_free_path_nm": {"along a": 22.3, "along b": 20.2, "along c": 20.6}}, "on_the_0_K_Fermi_surface": {"electron_phonon_coupling": 0.191, "transport_coupling": {"along a": 0.17, "along b": 0.203, "along c": 0.176}, "log_mean_phonon_meV": 8.98, "squared_plasma_energy_eV2": {"along a": 34.6, "along b": 22.8, "along c": 26.0}}}, "PBEsol": {"resistivity_uohm_cm": {"295 K": {"along a": 5.43, "along b": 10.0, "along c": 7.79, "mean": 7.28}, "373 K": {"along a": 6.93, "along b": 12.8, "along c": 10.0, "mean": 9.31}, "673 K": {"along a": 12.8, "along b": 23.5, "along c": 18.7, "mean": 17.2}}, "at_295_K": {"mean_free_path_nm": {"along a": 21.9, "along b": 18.7, "along c": 20.3}, "current_weighted_mean_free_path_nm": {"along a": 22.8, "along b": 20.3, "along c": 20.9}}, "on_the_0_K_Fermi_surface": {"electron_phonon_coupling": 0.178, "transport_coupling": {"along a": 0.159, "along b": 0.191, "along c": 0.164}, "log_mean_phonon_meV": 8.93, "squared_plasma_energy_eV2": {"along a": 33.7, "along b": 22.4, "along c": 24.7}}}, "RPBE": {"resistivity_uohm_cm": {"295 K": {"along a": 6.09, "along b": 11.4, "along c": 8.41, "mean": 8.1}, "373 K": {"along a": 7.79, "along b": 14.6, "along c": 10.8, "mean": 10.3}, "673 K": {"along a": 14.4, "along b": 26.8, "along c": 19.9, "mean": 19.1}}, "at_295_K": {"mean_free_path_nm": {"along a": 20.7, "along b": 17.7, "along c": 19.0}, "current_weighted_mean_free_path_nm": {"along a": 21.4, "along b": 19.6, "along c": 19.6}}, "on_the_0_K_Fermi_surface": {"electron_phonon_coupling": 0.2, "transport_coupling": {"along a": 0.169, "along b": 0.201, "along c": 0.177}, "log_mean_phonon_meV": 8.32, "squared_plasma_energy_eV2": {"along a": 32.1, "along b": 20.6, "along c": 24.6}}}, "r²SCAN with spin–orbit coupling": {"resistivity_uohm_cm": {"295 K": {"along a": 5.75, "along b": 10.6, "along c": 8.09, "mean": 7.66}, "373 K": {"along a": 7.35, "along b": 13.6, "along c": 10.4, "mean": 9.8}, "673 K": {"along a": 13.6, "along b": 24.9, "along c": 19.4, "mean": 18.1}}, "at_295_K": {"mean_free_path_nm": {"along a": 21.2, "along b": 18.3, "along c": 19.8}, "current_weighted_mean_free_path_nm": {"along a": 22.0, "along b": 20.0, "along c": 20.3}}, "on_the_0_K_Fermi_surface": {"electron_phonon_coupling": 0.192, "transport_coupling": {"along a": 0.171, "along b": 0.203, "along c": 0.177}, "log_mean_phonon_meV": 9.0, "squared_plasma_energy_eV2": {"along a": 34.2, "along b": 22.4, "along c": 25.5}}}}, "mean_resistivity_at_295_K": {"range_across_methods_as_percent_of_their_mean": 11.0, "over_copper's_in_the_same_functional": {"r²SCAN": 4.53, "PBEsol": 4.49, "RPBE": 4.34, "r²SCAN with spin–orbit coupling": 4.62}}, "convergence_in_r²SCAN_at_295_K": {"meshes": {"electrons": [16, 16, 16], "phonons": [4, 4, 4], "scattering": [16, 16, 16]}, "compared_with": "only a scattering mesh of half the divisions", "largest_change_of_the_resistivity_along_an_axis_percent": 0.7}, "run_times": ["r²SCAN relaxation of the crystal, with a search for lower electronic states, in the DFT code (6 atoms): 1,495 s on 32 vCPUs (Intel Xeon).", "PBEsol relaxation of the crystal, with a search for lower electronic states, in the DFT code (6 atoms): 442 s on 32 vCPUs (Intel Xeon).", "RPBE relaxation of the crystal, with a search for lower electronic states, in the DFT code (6 atoms): 587 s on 32 vCPUs (AMD EPYC).", "r²SCAN phonons and phonon-limited resistivity, in the DFT code, 2 runs (6 atoms): 216 to 219 s each on one H100.", "PBEsol phonons and phonon-limited resistivity, in the DFT code (6 atoms): 1,043 s on 32 vCPUs (AMD EPYC).", "RPBE phonons and phonon-limited resistivity, in the DFT code, 2 runs (6 atoms): 116 to 133 s each on one H100.", "r²SCAN with spin–orbit coupling phonons and phonon-limited resistivity, in the DFT code, 2 runs (6 atoms): 1,073 to 1,136 s each on one H100.", "PBEsol phonons and phonon-limited resistivity, in the DFT code (6 atoms): 117 s on one H100.", "phonons and phonon-limited resistivity in the DFT code, with no result as it passed its time limit: 43,204 s on 32 vCPUs (Intel Xeon)."]}